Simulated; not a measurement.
{"formula": "RbEuBi", "space_group": "P4/nmm", "property": "Mössbauer parameters", "of": {"nucleus": "151Eu"}, "method": {"name": "r²SCAN+rVV10", "program": "dft", "known_error": "In our tests its isomer shifts missed 26 measured ones by 1.3 mm/s on average, of a range of 14."}, "notes": ["The parameters are for atoms at rest. Velocities are for the γ ray of 21.54 keV. The coupling is eQVzz, for the ground level's tabulated quadrupole moment Q of +903 mb (Stone, IAEA, INDC(NDS)-0833, 2021).", "The isomer shift is against EuF₃, from the density at the nucleus by a straight line that is fitted to the measured shifts of 26 sites. It spreads the shifts of Eu(II) about half as widely again as they are measured. For Eu(III) it has held only in oxides and a fluoride. Beside Cl and Br, r²SCAN left that ion partly divalent, and its shift 4 mm/s too low. We haven't compared this nucleus's calculated couplings with measured ones.", "Spin–orbit coupling is left out, which can move the gradients at and beside Eu and Bi. In our tests it moved some heavy elements' by next to nothing, and Bi's in Bi₂Se₃ by over half.", "The gradients are those of the magnetic state, whose order, uneven filling of the orbitals or slight distortion can give a site a gradient or an asymmetry that the structure's symmetry forbids.", "The remaining notes are on the crystal's structure and ground state.", "r²SCAN can make the volume of a compound of divalent Eu 5% too small.", "r²SCAN puts europium's filled 4f states too high, so the real gap may be much wider than r²SCAN's.", "The ground state's two gaps alone don't show whether spin–orbit coupling has inverted the bands.", "With spin–orbit coupling a gap in r²SCAN+rVV10 is usually too narrow, unless the bands are inverted, so it needn't be nearer the real one than the gap without.", "r²SCAN+rVV10 can choose the wrong magnetic order, or give one to a crystal that really has none."], "caution": "The crystal's structure or ground state is in some doubt; see the notes after the results.", "structure": {"origin_choice": 2, "cell": {"a": 5.545, "c": 8.737}, "sites": [["Rb", "2c", 0.25, 0.25, 0.3675], ["Eu", "2a", 0.75, 0.25, 0], ["Bi", "2c", 0.25, 0.25, 0.7919]], "relaxed_in": "r²SCAN+rVV10", "starting_structure": "a calculated one, made by putting other elements into a structure from the Materials Project or the Crystallography Open Database and relaxing it with the learned potential PET-OMat"}, "values": {"sites": {"Eu": {"isomer_shift_mm_per_s": -9.5, "quadrupole_coupling_mm_per_s": 5.39, "Vzz_1e21_V_per_m2": 4.29, "asymmetry": 0, "Vzz_axis": "along c"}}}, "ground_state": {"method": "r²SCAN+rVV10", "program": "dft", "energy_above_hull_meV_per_atom": 15, "magnetic_order": "ferromagnetic", "kind_of_order_is_decided_in_this_method": false}, "notes_on_the_results": {"notes": ["No hyperfine field is given, since in our tests at Eu and Gd its contact part was 3 to 8 times the whole measured field.", "The remaining notes are on the crystal's structure and ground state.", "The magnetic order is undecided, since the lowest states are too close to rank with confidence.", "The gap depends on the order: in r²SCAN+rVV10 and on the same k-points, another state, with opposed spins and no net moment, has a gap that is 0.06 eV wider."]}, "run_times": {"this_property": ["r²SCAN+rVV10 single point with electric field gradients (6 atoms, 200 k-points, spin-polarised): 72 s on 4 vCPUs (Intel Xeon)."]}}